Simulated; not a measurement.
{"formula": "TaCo2", "space_group": "P6_3/mmc", "property": "magnetic moments under pressure", "method": {"name": "r²SCAN, from cells of slightly less and more volume with the shape and atoms relaxed, at 0 K", "program": "dft", "known_error": "In our tests of r²SCAN on three strongly magnetic metals, the net moment's fall with pressure was within 12% of the measured one in two of them, but three times too small in YFe₂, and in 29 crystals whose d ln m/d ln V was 1 or more, another meta-GGA found no magnetic order in half, and typically differed by a factor of two in the rest."}, "notes": ["The values leave out spin–orbit coupling.", "The remaining notes are on the crystal's structure and ground state.", "r²SCAN puts the magnetic metals Cr, Fe and Co too low in energy beside many of their compounds, so one that has been made can seem unstable, most of all where that element is among its competing phases.", "r²SCAN can give a metal moments that are too large, or that the real one lacks, and can choose the wrong order."], "caution": "Some of these results are doubtful; see the notes after them.", "values": {"log_moment_slope_with_log_volume": 3.2, "hydrostatic_bulk_modulus_GPa": 188}, "structure": {"cell": {"a": 4.775, "c": 15.626}, "sites": [["Ta", "4e", 0, 0, 0.0947], ["Ta", "4f", "1/3", "2/3", 0.1563], ["Co", "4f", "1/3", "2/3", 0.6246], ["Co", "6g", 0.5, 0, 0], ["Co", "6h", 0.8359, 0.6718, 0.25]], "relaxed_in": "r²SCAN", "starting_structure": "a calculated one from the Materials Project"}, "ground_state": {"method": "r²SCAN", "program": "dft", "energy_above_hull_meV_per_atom": 43, "magnetic_order": "ferromagnetic"}, "notes_on_the_results": {"notes": ["With 2% less and more volume (steps of 0.02 in ln V), and the shape and atoms relaxed, in the same magnetic order, the pressure changes by +3.91 and −3.62 GPa, which is a bulk modulus of 188 GPa. Each 1% of volume changes a by 0.28% and c by 0.44%.", "The integral of the spin density's size, which is 1.27 μB per atom, changes by −6.77% when squeezed and by +6.02% when stretched, so d ln m/d ln V is 3.20. The net moment changes by −0.236 and +0.205 μB per formula unit.", "Its elastic constants didn't settle whether the structure is mechanically stable, and these results are for it with its symmetry kept.", "The remaining notes are on the crystal's structure and ground state.", "Another structure of this formula, one built by analogy in space group I4/mmm, lies 21 meV per atom below the crystal.", "Another structure of this formula, a measured one (COD 1525074) in space group Fd-3m, lies 9 meV per atom below the crystal."]}, "run_times": {"this_property": ["r²SCAN relaxation in a fixed cell, 5 runs (24 atoms, 484 k-points, spin-polarised): from 2.0 min (1 step) to 3.6 min (3 steps) on 16 vCPUs (Intel Xeon), summing to 14 min."]}}